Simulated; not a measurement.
{"formula": "Ag4BrClF2", "space_group": "Pmmn", "property": "relaxed structure and formation energy", "method": {"name": "r²SCAN", "program": "dft", "known_error": "On oxides and halides in our tests, it missed measured formation enthalpies by 0.07 eV per atom and volumes by 1% on average. Its competing phases and elements may have used any of our builds. Put on one zero, their energies agreed within 0.13 meV per atom in nine of ten, but about one magnetic run in fifty ended in another state."}, "notes": ["A learned potential took the relaxation's first steps, and DFT finished it. No distortion of lower symmetry was looked for, except any that an order of spins or orbitals brings, so the crystal may be unstable against one.", "The hull is built from a list of measured and predicted phases of these elements, in the same method. Most of those were relaxed by a learned potential and then loosely by DFT, which in a few left the potential's cell as it was.", "In our tests the cohesive energies of 22 transition metals missed by 0.4 eV per atom on average, and a compound carries its elements' errors in proportion.", "A label such as Ag1 counts that element's sites, in the structure's order.", "The formation energy is relative to fcc Ag, solid Br₂, Cl₂ molecules and F₂ molecules.", "Our list of phases has no other structure of this formula, so none was compared.", "r²SCAN puts Cu's and Ag's filled d levels too high, so such a compound's gap is typically 1 to 2 eV too narrow, and can close."], "structure": {"origin_choice": 2, "cell": {"a": 5.38, "b": 8.185, "c": 7.498}, "sites": [["Ag", "2a", 0.25, 0.25, 0.1269], ["Ag", "2b", 0.25, 0.75, 0.2617], ["Ag", "4e", 0.25, 0.5711, 0.6099], ["Br", "2a", 0.25, 0.25, 0.7593], ["Cl", "2b", 0.25, 0.75, 0.8814], ["F", "4e", 0.25, 0.0351, 0.3368]], "relaxed_in": "r²SCAN", "before_relaxation": {"source": "a calculated one from the Alexandria database", "space_group": "Pmmn", "origin_choice": 2, "cell": {"a": 5.501, "b": 8.374, "c": 7.59}, "sites": [["Ag", "2a", 0.25, 0.25, 0.1266], ["Ag", "2b", 0.25, 0.75, 0.2616], ["Ag", "4e", 0.25, 0.5673, 0.6111], ["Br", "2a", 0.25, 0.25, 0.7659], ["Cl", "2b", 0.25, 0.75, 0.8737], ["F", "4e", 0.25, 0.0325, 0.3343]]}}, "values": {"formation_energy_eV_per_atom": -0.817, "energy_above_hull_meV_per_atom": 40, "cohesive_energy_eV_per_atom": 2.8, "band_gap_eV": 0.84, "gap_is_direct": false, "least_direct_gap_eV": 1.38, "density_g_per_cm3": 5.88, "volume_Å3_per_atom": 20.64, "magnetic_order": "none", "dimensions_of_bonding": 3, "is_polar": false, "nearest_neighbours_Å": {"Ag–F": 2.22, "Ag–Cl": 2.51, "Ag–Br": 2.69}, "neighbours": {"Ag1": "2 F at 2.36 Å (96° apart), 2 Cl at 2.69 Å and 1 Br at 2.76 Å [distorted AgF₂Cl₂Br trigonal bipyramid]", "Ag2": "2 F at 2.40 Å (153° apart), 2 Br at 2.69 Å, 1 Cl at 2.85 Å and 2 Ag at 2.99 Å", "Ag3": "3 F (1 at 2.22 and 2 at 2.74 Å), 1 Cl at 2.51 Å, 1 Br at 2.86 Å and 2 Ag at 2.93 and 2.99 Å", "Br": "5 Ag (2 at 2.69, 1 at 2.76 and 2 at 2.86 Å)", "Cl": "5 Ag (2 at 2.51, 2 at 2.69 and 1 at 2.85 Å)", "F": "5 Ag (3 at 2.22 to 2.40 and 2 at 2.74 Å)"}, "lowest_mixture_of_other_formulas": [{"formula": "Ag5Br2F3", "space_group": "C2/m", "share_of_atoms": 0.625, "formation_energy_eV_per_atom": -0.882, "structure_is_from": "Alexandria"}, {"formula": "AgCl", "space_group": "Fm-3m", "share_of_atoms": 0.25, "formation_energy_eV_per_atom": -0.642, "structure_is_from": "the Materials Project"}, {"formula": "AgF", "space_group": "P6_3/mmc", "share_of_atoms": 0.125, "formation_energy_eV_per_atom": -1.159, "structure_is_from": "our own calculations"}], "energy_above_that_mixture_meV_per_atom": 40}, "notes_on_the_results": {"notes": ["Through its 1 Br, 2 Cl and 2 F, Ag1 shares edges with 6 Ag, and corners with 8 Ag (Ag–F/Br/Cl–Ag 113 to 177°). Through its 2 Br, 1 Cl and 2 F, Ag2 shares edges with 6 Ag, and corners with 8 Ag (Ag–F/Cl/Br–Ag 81 to 173°). Through its 1 Br, 1 Cl and 3 F, Ag3 shares edges with 6 Ag, and corners with 8 Ag (Ag–Cl/F/Br–Ag 71 to 159°).", "The AgF in the mixture lies 20 meV per atom below a measured form, which is in space group Fm-3m (COD 9008598).", "No lower state came from starting with parallel or opposed spins.", "The band gap is indirect, from the zone-boundary point k = (0.5, 0.5, 0.5) to Γ. The least direct gap lies at Γ. Here k is in the reciprocal axes of the conventional cell."]}, "run_times": {"relaxation_and_ground_state": ["The learned potential PET-MAD, first guess at the structure, which DFT may not use (16 atoms): 13 s on 4 vCPUs (AMD EPYC).", "r²SCAN single point, 5 runs (16 atoms): from 13 s (54 k-points, light settings) to 36 s (24 k-points, spin-polarised) on 4 vCPUs (Intel Xeon), summing to 1.9 min.", "r²SCAN single point, 2 runs (spin-polarised, light settings): 23 s (16 atoms, 54 k-points) and 25 s (32 atoms, 24 k-points) on 16 vCPUs (Intel Xeon).", "r²SCAN relaxation (16 atoms, 60 k-points, 6 steps): 14 s on 16 vCPUs (Intel Xeon).", "r²SCAN single point with band energies (16 atoms, 72 k-points, bands at 103 k-points): 23 s on 16 vCPUs (Intel Xeon).", "r²SCAN single point with band energies (16 atoms, 72 k-points, bands at 9 k-points): 24 s on 4 vCPUs (Intel Xeon).", "Together these used 33 vCPU-minutes."]}}